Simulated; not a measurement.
{"material": "amorphous Sc₀.₇Sr₀.₃O₁.₃₅ on GaN", "family": "amorphous insulators on GaN and silicon carbide", "design": {"channel": "GaN", "host": "Sc", "guest": "Sr", "share": 0.3, "nitrogen": 0}, "what": "one periodic stack of amorphous Sc₀.₇Sr₀.₃O₁.₃₅ and GaN(0001), with two interfaces", "formula": "Ga120Sc32Sr14H18N120O71", "method": "Quenched from the melt with the learned potential PET-MAD, and partly relaxed in r²SCAN with the channel's inner planes held. The barriers use this stack's line-up, HSE06 edges for the channel, and dielectric-dependent PBE0 edges for the vibrating glass. The channel is two mirrored halves, whose backs are capped with hydrogen and face each other across a gap.", "check_against_measurements": {"summary": "Barriers for holes were compared with 18 photoemission values from three groups, mostly of simple oxides on GaN. A change of insulator within one group's values was 0.63 eV off, against 1.03 eV for predicting no change, but among the metal oxides alone it was hardly better than predicting no change. Barriers for electrons failed the same check (1.6 eV off, no better than no change), and oxynitrides, the interface's own dipole and the other properties are unchecked.", "properties": {"barrier for holes": {"bar": "missed, with an error in a change of 0.63 eV, where 0.5 was allowed and predicting no change gives 1.03", "least_change_taken_as_resolved": "0.65 eV"}}, "failed": {"barrier for electrons": "an error in a change of 1.63 eV, against a bar of 0.50 and 1.60 for predicting no change"}}, "known_limit": "Against 12 measured cases on GaN and SiC, ten of this method's conduction edges were within about 0.8 eV, as often high as low. MgO's was about 3 eV too low, and that of an oxide of Al and Ti 1.5 eV too high. So a change in the barrier for electrons between insulators was no better than predicting none.", "caveats": ["By our own rule, a cell is partly crystallised if its cations' strongest Bragg peak is over half a perfect crystal's. Glassy ones have 0.15 to 0.4 of it, and some lie between.", "The hybrid's gaps of these glasses can miss those of real films by about 2 eV either way. Silica's is 9.9 eV against a measured 8.9 (Afanas'ev and Stesmans, 2000), and MgO's barriers on GaN are 2.3 eV for holes and 0.1 for electrons, against a measured 1.2 and 2.8 (Supardan and colleagues, 2019)."], "quench_ps": 13.8, "partly_crystallised": false, "strongest_bragg_peak_of_the_cations": 0.314, "barriers_ev": {"electrons": 1.65, "holes": 0.719}, "r2scan_gap_at_one_k_point_ev": 1.926, "largest_force_left_ev_angstrom": 0.119, "structure_from_learned_potential": {"lattice_angstrom": [[9.567, 5.524, 0.0], [-9.567, 5.524, 0.0], [0.0, 0.0, 47.472]], "sites_fractional": [["Ga", 0.0018, 0.4999, 0.5915], ["Ga", 0.1648, 0.8331, 0.5921], ["Ga", 0.0003, 0.0, 0.5916], ["Ga", 0.1637, 0.3302, 0.5917], ["Ga", 0.3325, 0.6684, 0.5903], ["Ga", 0.3287, 0.1629, 0.5923], ["Ga", 0.4958, 0.4988, 0.5926], ["Ga", 0.6686, 0.8367, 0.5892], ["Ga", 0.4975, 0.9994, 0.5931], ["Ga", 0.6675, 0.3348, 0.5829], ["Ga", 0.8308, 0.669, 0.5915], ["Ga", 0.8363, 0.1697, 0.5937], ["N", 0.166, 0.6684, 0.5774], ["N", 0.333, 0.9991, 0.5781], ["N", 0.1664, 0.1653, 0.5775], ["N", 0.33, 0.4986, 0.5777], ["N", 0.5008, 0.8369, 0.5773], ["N", 0.4972, 0.3319, 0.5784], ["N", 0.6633, 0.6652, 0.5774], ["N", 0.8358, 0.0041, 0.5778], ["N", 0.6667, 0.1658, 0.5785], ["N", 0.8342, 0.5028, 0.5773], ["N", 0.9995, 0.8337, 0.5776], ["N", 0.9974, 0.3326, 0.5776], ["Ga", 0.1669, 0.6674, 0.5365], ["Ga", 0.3332, 0.9994, 0.537], ["Ga", 0.1664, 0.1664, 0.5366], ["Ga", 0.3325, 0.4996, 0.5367], ["Ga", 0.4998, 0.8337, 0.5364], ["Ga", 0.4972, 0.3331, 0.5359], ["Ga", 0.6661, 0.6662, 0.5365], ["Ga", 0.8345, 0.0011, 0.5366], ["Ga", 0.6669, 0.1637, 0.5361], ["Ga", 0.8361, 0.5028, 0.5356], ["Ga", 0.0007, 0.834, 0.5367], ["Ga", 0.9997, 0.3329, 0.5368], ["N", 0.0, 0.5, 0.5228], ["N", 0.1667, 0.8333, 0.5228], ["N", 0.0, 0.0, 0.5228], ["N", 0.1667, 0.3333, 0.5228], ["N", 0.3333, 0.6667, 0.5228], ["N", 0.3333, 0.1667, 0.5228], ["N", 0.5, 0.5, 0.5228], ["N", 0.6667, 0.8333, 0.5228], ["N", 0.5, 0.0, 0.5228], ["N", 0.6667, 0.3333, 0.5228], ["N", 0.8333, 0.6667, 0.5228], ["N", 0.8333, 0.1667, 0.5228], ["Ga", 0.0, 0.5, 0.4816], ["Ga", 0.1667, 0.8333, 0.4816], ["Ga", 0.0, 0.0, 0.4816], ["Ga", 0.1667, 0.3333, 0.4816], ["Ga", 0.3333, 0.6667, 0.4816], ["Ga", 0.3333, 0.1667, 0.4816], ["Ga", 0.5, 0.5, 0.4816], ["Ga", 0.6667, 0.8333, 0.4816], ["Ga", 0.5, 0.0, 0.4816], ["Ga", 0.6667, 0.3333, 0.4816], ["Ga", 0.8333, 0.6667, 0.4816], ["Ga", 0.8333, 0.1667, 0.4816], ["N", 0.1667, 0.6667, 0.4681], ["N", 0.3333, 1.0, 0.4681], ["N", 0.1667, 0.1667, 0.4681], ["N", 0.3333, 0.5, 0.4681], ["N", 0.5, 0.8333, 0.4681], ["N", 0.5, 0.3333, 0.4681], ["N", 0.6667, 0.6667, 0.4681], ["N", 0.8333, 1.0, 0.4681], ["N", 0.6667, 0.1667, 0.4681], ["N", 0.8333, 0.5, 0.4681], ["N", 0.0, 0.8333, 0.4681], ["N", 1.0, 0.3333, 0.4681], ["Ga", 0.1667, 0.6667, 0.4269], ["Ga", 0.3333, 1.0, 0.4269], ["Ga", 0.1667, 0.1667, 0.4269], ["Ga", 0.3333, 0.5, 0.4269], ["Ga", 0.5, 0.8333, 0.4269], ["Ga", 0.5, 0.3333, 0.4269], ["Ga", 0.6667, 0.6667, 0.4269], ["Ga", 0.8333, 1.0, 0.4269], ["Ga", 0.6667, 0.1667, 0.4269], ["Ga", 0.8333, 0.5, 0.4269], ["Ga", 0.0, 0.8333, 0.4269], ["Ga", 1.0, 0.3333, 0.4269], ["N", 0.0, 0.5, 0.4134], ["N", 0.1667, 0.8333, 0.4134], ["N", 0.0, 0.0, 0.4134], ["N", 0.1667, 0.3333, 0.4134], ["N", 0.3333, 0.6667, 0.4134], ["N", 0.3333, 0.1667, 0.4134], ["N", 0.5, 0.5, 0.4134], ["N", 0.6667, 0.8333, 0.4134], ["N", 0.5, 0.0, 0.4134], ["N", 0.6667, 0.3333, 0.4134], ["N", 0.8333, 0.6667, 0.4134], ["N", 0.8333, 0.1667, 0.4134], ["Ga", 0.0, 0.5, 0.3722], ["Ga", 0.1667, 0.8333, 0.3722], ["Ga", 0.0, 0.0, 0.3722], ["Ga", 0.1667, 0.3333, 0.3722], ["Ga", 0.3333, 0.6667, 0.3722], ["Ga", 0.3333, 0.1667, 0.3722], ["Ga", 0.5, 0.5, 0.3722], ["Ga", 0.6667, 0.8333, 0.3722], ["Ga", 0.5, 0.0, 0.3722], ["Ga", 0.6667, 0.3333, 0.3722], ["Ga", 0.8333, 0.6667, 0.3722], ["Ga", 0.8333, 0.1667, 0.3722], ["N", 0.1667, 0.6667, 0.3587], ["N", 0.3333, 1.0, 0.3587], ["N", 0.1667, 0.1667, 0.3587], ["N", 0.3333, 0.5, 0.3587], ["N", 0.5, 0.8333, 0.3587], ["N", 0.5, 0.3333, 0.3587], ["N", 0.6667, 0.6667, 0.3587], ["N", 0.8333, 1.0, 0.3587], ["N", 0.6667, 0.1667, 0.3587], ["N", 0.8333, 0.5, 0.3587], ["N", 0.0, 0.8333, 0.3587], ["N", 1.0, 0.3333, 0.3587], ["H", 0.3333, 1.0, 0.3372], ["H", 0.1667, 0.1667, 0.3372], ["H", 0.3333, 0.5, 0.3372], ["H", 0.5, 0.8333, 0.3372], ["H", 0.6667, 0.6667, 0.3372], ["H", 0.6667, 0.1667, 0.3372], ["H", 0.8333, 0.5, 0.3372], ["H", 0.0, 0.8333, 0.3372], ["H", 1.0, 0.3333, 0.3372], ["Ga", 0.9979, 0.498, 0.9981], ["Ga", 0.1682, 0.8339, 0.999], ["Ga", 0.0056, 0.0041, 0.998], ["Ga", 0.1751, 0.3321, 0.9985], ["Ga", 0.3333, 0.6663, 0.001], ["Ga", 0.3335, 0.1622, 0.9972], ["Ga", 0.5002, 0.5019, 0.0074], ["Ga", 0.6686, 0.8348, 0.0013], ["Ga", 0.4995, 0.9965, 0.0002], ["Ga", 0.6698, 0.3361, 0.0085], ["Ga", 0.8411, 0.6739, 0.9995], ["Ga", 0.8406, 0.1665, 0.9993], ["N", 0.1638, 0.6646, 0.0129], ["N", 0.3361, 0.0005, 0.0135], ["N", 0.172, 0.1661, 0.0132], ["N", 0.3343, 0.5004, 0.0149], ["N", 0.5013, 0.8334, 0.0146], ["N", 0.4993, 0.3324, 0.0131], ["N", 0.6705, 0.6661, 0.014], ["N", 0.8373, 0.9995, 0.0136], ["N", 0.6697, 0.1675, 0.0129], ["N", 0.8354, 0.5044, 0.014], ["N", 0.0038, 0.8379, 0.0136], ["N", 0.0066, 0.335, 0.0123], ["Ga", 0.1659, 0.6669, 0.0541], ["Ga", 0.333, 0.9996, 0.0543], ["Ga", 0.1668, 0.1661, 0.054], ["Ga", 0.331, 0.4997, 0.0559], ["Ga", 0.4999, 0.8331, 0.0551], ["Ga", 0.4972, 0.331, 0.0561], ["Ga", 0.6691, 0.6684, 0.0556], ["Ga", 0.8351, 0.0002, 0.0545], ["Ga", 0.6671, 0.1637, 0.0553], ["Ga", 0.8367, 0.5033, 0.0556], ["Ga", 0.0016, 0.8354, 0.0543], ["Ga", 0.0014, 0.3338, 0.0538], ["N", 0.0, 0.5, 0.0682], ["N", 0.1667, 0.8333, 0.0682], ["N", 0.0, 0.0, 0.0682], ["N", 0.1667, 0.3333, 0.0682], ["N", 0.3333, 0.6667, 0.0682], ["N", 0.3333, 0.1667, 0.0682], ["N", 0.5, 0.5, 0.0682], ["N", 0.6667, 0.8333, 0.0682], ["N", 0.5, 0.0, 0.0682], ["N", 0.6667, 0.3333, 0.0682], ["N", 0.8333, 0.6667, 0.0682], ["N", 0.8333, 0.1667, 0.0682], ["Ga", 0.0, 0.5, 0.1094], ["Ga", 0.1667, 0.8333, 0.1094], ["Ga", 0.0, 0.0, 0.1094], ["Ga", 0.1667, 0.3333, 0.1094], ["Ga", 0.3333, 0.6667, 0.1094], ["Ga", 0.3333, 0.1667, 0.1094], ["Ga", 0.5, 0.5, 0.1094], ["Ga", 0.6667, 0.8333, 0.1094], ["Ga", 0.5, 0.0, 0.1094], ["Ga", 0.6667, 0.3333, 0.1094], ["Ga", 0.8333, 0.6667, 0.1094], ["Ga", 0.8333, 0.1667, 0.1094], ["N", 0.1667, 0.6667, 0.1229], ["N", 0.3333, 1.0, 0.1229], ["N", 0.1667, 0.1667, 0.1229], ["N", 0.3333, 0.5, 0.1229], ["N", 0.5, 0.8333, 0.1229], ["N", 0.5, 0.3333, 0.1229], ["N", 0.6667, 0.6667, 0.1229], ["N", 0.8333, 1.0, 0.1229], ["N", 0.6667, 0.1667, 0.1229], ["N", 0.8333, 0.5, 0.1229], ["N", 0.0, 0.8333, 0.1229], ["N", 1.0, 0.3333, 0.1229], ["Ga", 0.1667, 0.6667, 0.1641], ["Ga", 0.3333, 1.0, 0.1641], ["Ga", 0.1667, 0.1667, 0.1641], ["Ga", 0.3333, 0.5, 0.1641], ["Ga", 0.5, 0.8333, 0.1641], ["Ga", 0.5, 0.3333, 0.1641], ["Ga", 0.6667, 0.6667, 0.1641], ["Ga", 0.8333, 1.0, 0.1641], ["Ga", 0.6667, 0.1667, 0.1641], ["Ga", 0.8333, 0.5, 0.1641], ["Ga", 0.0, 0.8333, 0.1641], ["Ga", 1.0, 0.3333, 0.1641], ["N", 0.0, 0.5, 0.1776], ["N", 0.1667, 0.8333, 0.1776], ["N", 0.0, 0.0, 0.1776], ["N", 0.1667, 0.3333, 0.1776], ["N", 0.3333, 0.6667, 0.1776], ["N", 0.3333, 0.1667, 0.1776], ["N", 0.5, 0.5, 0.1776], ["N", 0.6667, 0.8333, 0.1776], ["N", 0.5, 0.0, 0.1776], ["N", 0.6667, 0.3333, 0.1776], ["N", 0.8333, 0.6667, 0.1776], ["N", 0.8333, 0.1667, 0.1776], ["Ga", 0.0, 0.5, 0.2188], ["Ga", 0.1667, 0.8333, 0.2188], ["Ga", 0.0, 0.0, 0.2188], ["Ga", 0.1667, 0.3333, 0.2188], ["Ga", 0.3333, 0.6667, 0.2188], ["Ga", 0.3333, 0.1667, 0.2188], ["Ga", 0.5, 0.5, 0.2188], ["Ga", 0.6667, 0.8333, 0.2188], ["Ga", 0.5, 0.0, 0.2188], ["Ga", 0.6667, 0.3333, 0.2188], ["Ga", 0.8333, 0.6667, 0.2188], ["Ga", 0.8333, 0.1667, 0.2188], ["N", 0.1667, 0.6667, 0.2323], ["N", 0.3333, 1.0, 0.2323], ["N", 0.1667, 0.1667, 0.2323], ["N", 0.3333, 0.5, 0.2323], ["N", 0.5, 0.8333, 0.2323], ["N", 0.5, 0.3333, 0.2323], ["N", 0.6667, 0.6667, 0.2323], ["N", 0.8333, 1.0, 0.2323], ["N", 0.6667, 0.1667, 0.2323], ["N", 0.8333, 0.5, 0.2323], ["N", 0.0, 0.8333, 0.2323], ["N", 1.0, 0.3333, 0.2323], ["H", 0.3333, 1.0, 0.2538], ["H", 0.1667, 0.1667, 0.2538], ["H", 0.3333, 0.5, 0.2538], ["H", 0.5, 0.8333, 0.2538], ["H", 0.6667, 0.6667, 0.2538], ["H", 0.6667, 0.1667, 0.2538], ["H", 0.8333, 0.5, 0.2538], ["H", 0.0, 0.8333, 0.2538], ["H", 1.0, 0.3333, 0.2538], ["O", 0.7291, 0.177, 0.8458], ["Sc", 0.1726, 0.0111, 0.6547], ["Sc", 0.9266, 0.8743, 0.784], ["Sr", 0.3576, 0.3275, 0.7519], ["Sc", 0.9747, 0.6395, 0.6531], ["O", 0.5037, 0.0062, 0.6322], ["O", 0.4221, 0.8331, 0.7947], ["O", 0.3557, 0.8262, 0.9148], ["Sr", 0.6704, 0.9692, 0.8042], ["O", 0.9262, 0.8533, 0.7436], ["O", 0.1359, 0.304, 0.6294], ["Sc", 0.7043, 0.3027, 0.757], ["O", 0.6507, 0.8081, 0.9636], ["O", 0.3568, 0.1622, 0.9591], ["Sr", 0.0209, 0.3185, 0.7923], ["Sc", 0.5186, 0.675, 0.6465], ["Sc", 0.6928, 0.6913, 0.9365], ["O", 0.5382, 0.876, 0.7347], ["O", 0.8807, 0.3624, 0.7316], ["Sr", 0.1504, 0.4807, 0.9346], ["O", 0.3201, 0.9169, 0.7455], ["O", 0.9821, 0.7033, 0.908], ["O", 0.8584, 0.7007, 0.9613], ["O", 0.2746, 0.1866, 0.7994], ["O", 0.6849, 0.4683, 0.8356], ["Sc", 0.3499, 0.7625, 0.7576], ["O", 0.9582, 0.7912, 0.6788], ["O", 0.3362, 0.6548, 0.9632], ["O", 0.7302, 0.0512, 0.9017], ["O", 0.3325, 0.9913, 0.683], ["O", 0.1231, 0.1113, 0.6829], ["Sr", 0.3137, 0.9684, 0.8068], ["O", 0.4859, 0.4989, 0.6308], ["Sc", 0.7357, 0.3201, 0.819], ["O", 0.2218, 0.5367, 0.8837], ["O", 0.7725, 0.2132, 0.7855], ["O", 0.0168, 0.3143, 0.6889], ["O", 0.571, 0.2675, 0.7921], ["Sr", 0.6766, 0.21, 0.9386], ["Sr", 0.1231, 0.8347, 0.7157], ["Sc", 0.8885, 0.0662, 0.9319], ["O", 0.5372, 0.8703, 0.8618], ["Sr", 0.5255, 0.2266, 0.6583], ["Sc", 0.2731, 0.3953, 0.8705], ["Sc", 0.4842, 0.8041, 0.9417], ["O", 0.3139, 0.5962, 0.7215], ["O", 0.2625, 0.8674, 0.8607], ["O", 0.6442, 0.6941, 0.6794], ["Sc", 0.1109, 0.1284, 0.8247], ["O", 0.9483, 0.0542, 0.7982], ["O", 0.1188, 0.008, 0.8526], ["Sr", 0.1798, 0.4962, 0.6576], ["Sc", 0.6903, 0.8516, 0.8848], ["O", 0.4495, 0.4671, 0.8502], ["O", 0.9408, 0.4715, 0.815], ["Sc", 0.3237, 0.8325, 0.6561], ["O", 0.9998, 0.9949, 0.6314], ["O", 0.1689, 0.8507, 0.9608], ["O", 0.8054, 0.4599, 0.6756], ["O", 0.0384, 0.7917, 0.8007], ["Sc", 0.4799, 0.0211, 0.7163], ["Sr", 0.9844, 0.753, 0.8576], ["Sc", 0.6276, 0.6124, 0.8313], ["Sc", 0.3326, 0.75, 0.8769], ["O", 0.1636, 0.8353, 0.6316], ["O", 0.8128, 0.3806, 0.9034], ["O", 0.6747, 0.8412, 0.6287], ["O", 0.7517, 0.7572, 0.8578], ["O", 0.8261, 0.1565, 0.6326], ["O", 0.5517, 0.7139, 0.9115], ["Sr", 0.5765, 0.3774, 0.8857], ["Sc", 0.8631, 0.538, 0.93], ["O", 0.484, 0.8139, 0.6754], ["O", 0.9553, 0.4785, 0.9607], ["O", 0.0229, 0.0284, 0.9589], ["O", 0.3481, 0.6856, 0.6291], ["O", 0.4979, 0.9844, 0.9614], ["Sr", 0.9385, 0.2996, 0.8755], ["Sc", 0.3385, 0.9849, 0.9367], ["O", 0.4822, 0.1148, 0.9037], ["O", 0.1897, 0.0081, 0.9148], ["O", 0.8293, 0.1507, 0.9616], ["O", 0.3236, 0.1508, 0.6308], ["Sc", 0.1092, 0.4509, 0.7283], ["O", 0.0061, 0.5098, 0.6294], ["Sc", 0.4613, 0.3158, 0.8182], ["O", 0.8384, 0.6795, 0.6296], ["Sc", 0.832, 0.8299, 0.6553], ["O", 0.4996, 0.4841, 0.7929], ["O", 0.7258, 0.7578, 0.7966], ["O", 0.4509, 0.1695, 0.8481], ["Sc", 0.0187, 0.8566, 0.935], ["O", 0.7903, 0.5262, 0.7634], ["Sc", 0.2155, 0.2001, 0.933], ["Sc", 0.8318, 0.3116, 0.6915], ["Sr", 0.9596, 0.0775, 0.7203], ["O", 0.6624, 0.5001, 0.93], ["O", 0.3199, 0.2781, 0.8959], ["Sc", 0.0015, 0.1613, 0.6554], ["O", 0.2225, 0.3408, 0.9617], ["O", 0.8404, 0.8686, 0.916], ["O", 0.547, 0.2155, 0.73], ["O", 0.5607, 0.5777, 0.7337], ["Sc", 0.9804, 0.6029, 0.784], ["Sc", 0.2891, 0.0604, 0.8758], ["Sc", 0.6554, 0.6004, 0.769], ["O", 0.8276, 0.9964, 0.6763], ["Sc", 0.5158, 0.7178, 0.7108], ["O", 0.127, 0.3063, 0.7479], ["Sc", 0.6662, 0.0019, 0.6558], ["Sc", 0.5829, 0.0633, 0.8738], ["O", 0.0497, 0.2249, 0.9136], ["Sr", 0.7646, 0.6049, 0.7074], ["O", 0.1495, 0.6837, 0.6785], ["O", 0.6512, 0.1284, 0.6857], ["O", 0.127, 0.5928, 0.7613], ["O", 0.1181, 0.2944, 0.842]]}, "structure_after_r2scan": {"lattice_angstrom": [[9.567, 5.524, 0.0], [-9.567, 5.524, 0.0], [0.0, 0.0, 47.472]], "sites_fractional": [["Ga", 0.0021, 0.4994, 0.5921], ["Ga", 0.1654, 0.8321, 0.5924], ["Ga", 0.0006, 0.9993, 0.5914], ["Ga", 0.1641, 0.3305, 0.5916], ["Ga", 0.3326, 0.6666, 0.5908], ["Ga", 0.3278, 0.1611, 0.5923], ["Ga", 0.4969, 0.4983, 0.5924], ["Ga", 0.6685, 0.8344, 0.5893], ["Ga", 0.4972, 0.9977, 0.5925], ["Ga", 0.668, 0.3341, 0.5828], ["Ga", 0.8321, 0.6679, 0.5919], ["Ga", 0.8361, 0.1674, 0.5923], ["N", 0.1667, 0.6674, 0.5776], ["N", 0.3328, 0.9979, 0.5778], ["N", 0.1662, 0.1652, 0.5774], ["N", 0.331, 0.4982, 0.5777], ["N", 0.5008, 0.8346, 0.5774], ["N", 0.4972, 0.3306, 0.5782], ["N", 0.6649, 0.6643, 0.5774], ["N", 0.8355, 0.0013, 0.5773], ["N", 0.6664, 0.1647, 0.578], ["N", 0.835, 0.5022, 0.5775], ["N", 0.0002, 0.8328, 0.5777], ["N", 0.9979, 0.3328, 0.5774], ["Ga", 0.1671, 0.6674, 0.5369], ["Ga", 0.3329, 0.9992, 0.5371], ["Ga", 0.1662, 0.1665, 0.5368], ["Ga", 0.3324, 0.4997, 0.5369], ["Ga", 0.4997, 0.8333, 0.5366], ["Ga", 0.4969, 0.333, 0.5361], ["Ga", 0.6665, 0.6662, 0.5367], ["Ga", 0.8344, 0.0004, 0.5365], ["Ga", 0.6667, 0.1637, 0.5361], ["Ga", 0.8365, 0.5031, 0.5359], ["Ga", 0.0007, 0.8339, 0.5369], ["Ga", 1.0, 0.3334, 0.5368], ["N", 0.0, 0.5, 0.5228], ["N", 0.1667, 0.8333, 0.5228], ["N", 0.0, 0.0, 0.5228], ["N", 0.1667, 0.3333, 0.5228], ["N", 0.3333, 0.6667, 0.5228], ["N", 0.3333, 0.1667, 0.5228], ["N", 0.5, 0.5, 0.5228], ["N", 0.6667, 0.8333, 0.5228], ["N", 0.5, 0.0, 0.5228], ["N", 0.6667, 0.3333, 0.5228], ["N", 0.8333, 0.6667, 0.5228], ["N", 0.8333, 0.1667, 0.5228], ["Ga", 0.0, 0.5, 0.4816], ["Ga", 0.1667, 0.8333, 0.4816], ["Ga", 0.0, 0.0, 0.4816], ["Ga", 0.1667, 0.3333, 0.4816], ["Ga", 0.3333, 0.6667, 0.4816], ["Ga", 0.3333, 0.1667, 0.4816], ["Ga", 0.5, 0.5, 0.4816], ["Ga", 0.6667, 0.8333, 0.4816], ["Ga", 0.5, 0.0, 0.4816], ["Ga", 0.6667, 0.3333, 0.4816], ["Ga", 0.8333, 0.6667, 0.4816], ["Ga", 0.8333, 0.1667, 0.4816], ["N", 0.1667, 0.6667, 0.4681], ["N", 0.3333, 1.0, 0.4681], ["N", 0.1667, 0.1667, 0.4681], ["N", 0.3333, 0.5, 0.4681], ["N", 0.5, 0.8333, 0.4681], ["N", 0.5, 0.3333, 0.4681], ["N", 0.6667, 0.6667, 0.4681], ["N", 0.8333, 1.0, 0.4681], ["N", 0.6667, 0.1667, 0.4681], ["N", 0.8333, 0.5, 0.4681], ["N", 0.0, 0.8333, 0.4681], ["N", 1.0, 0.3333, 0.4681], ["Ga", 0.1667, 0.6667, 0.4269], ["Ga", 0.3333, 1.0, 0.4269], ["Ga", 0.1667, 0.1667, 0.4269], ["Ga", 0.3333, 0.5, 0.4269], ["Ga", 0.5, 0.8333, 0.4269], ["Ga", 0.5, 0.3333, 0.4269], ["Ga", 0.6667, 0.6667, 0.4269], ["Ga", 0.8333, 1.0, 0.4269], ["Ga", 0.6667, 0.1667, 0.4269], ["Ga", 0.8333, 0.5, 0.4269], ["Ga", 0.0, 0.8333, 0.4269], ["Ga", 1.0, 0.3333, 0.4269], ["N", 0.0, 0.5, 0.4134], ["N", 0.1667, 0.8333, 0.4134], ["N", 0.0, 0.0, 0.4134], ["N", 0.1667, 0.3333, 0.4134], ["N", 0.3333, 0.6667, 0.4134], ["N", 0.3333, 0.1667, 0.4134], ["N", 0.5, 0.5, 0.4134], ["N", 0.6667, 0.8333, 0.4134], ["N", 0.5, 0.0, 0.4134], ["N", 0.6667, 0.3333, 0.4134], ["N", 0.8333, 0.6667, 0.4134], ["N", 0.8333, 0.1667, 0.4134], ["Ga", 0.0, 0.5, 0.3722], ["Ga", 0.1667, 0.8333, 0.3722], ["Ga", 0.0, 0.0, 0.3722], ["Ga", 0.1667, 0.3333, 0.3722], ["Ga", 0.3333, 0.6667, 0.3722], ["Ga", 0.3333, 0.1667, 0.3722], ["Ga", 0.5, 0.5, 0.3722], ["Ga", 0.6667, 0.8333, 0.3722], ["Ga", 0.5, 0.0, 0.3722], ["Ga", 0.6667, 0.3333, 0.3722], ["Ga", 0.8333, 0.6667, 0.3722], ["Ga", 0.8333, 0.1667, 0.3722], ["N", 0.1667, 0.6667, 0.3587], ["N", 0.3333, 1.0, 0.3587], ["N", 0.1667, 0.1667, 0.3587], ["N", 0.3333, 0.5, 0.3587], ["N", 0.5, 0.8333, 0.3587], ["N", 0.5, 0.3333, 0.3587], ["N", 0.6667, 0.6667, 0.3587], ["N", 0.8333, 1.0, 0.3587], ["N", 0.6667, 0.1667, 0.3587], ["N", 0.8333, 0.5, 0.3587], ["N", 0.0, 0.8333, 0.3587], ["N", 1.0, 0.3333, 0.3587], ["H", 0.3333, 1.0, 0.3372], ["H", 0.1667, 0.1667, 0.3372], ["H", 0.3333, 0.5, 0.3372], ["H", 0.5, 0.8333, 0.3372], ["H", 0.6667, 0.6667, 0.3372], ["H", 0.6667, 0.1667, 0.3372], ["H", 0.8333, 0.5, 0.3372], ["H", 0.0, 0.8333, 0.3372], ["H", 1.0, 0.3333, 0.3372], ["Ga", 0.996, 0.5003, 0.9976], ["Ga", 0.1664, 0.8354, 0.9984], ["Ga", 0.0049, 0.0064, 0.9977], ["Ga", 0.1738, 0.3345, 0.9983], ["Ga", 0.331, 0.6669, 0.001], ["Ga", 0.332, 0.1634, 0.9971], ["Ga", 0.4991, 0.503, 0.0065], ["Ga", 0.6666, 0.8361, 0.0012], ["Ga", 0.4979, 0.9985, 0.9997], ["Ga", 0.6694, 0.3375, 0.0076], ["Ga", 0.8392, 0.6758, 0.9989], ["Ga", 0.8395, 0.1685, 0.9988], ["N", 0.162, 0.6665, 0.0128], ["N", 0.3345, 0.0015, 0.0133], ["N", 0.1711, 0.1683, 0.0131], ["N", 0.3338, 0.5019, 0.0149], ["N", 0.4994, 0.8349, 0.0144], ["N", 0.4985, 0.3335, 0.013], ["N", 0.6691, 0.6676, 0.0138], ["N", 0.8363, 0.0012, 0.0133], ["N", 0.6685, 0.1684, 0.0128], ["N", 0.8341, 0.5064, 0.0138], ["N", 0.0026, 0.8396, 0.0132], ["N", 0.0052, 0.3372, 0.0122], ["Ga", 0.1655, 0.6672, 0.0539], ["Ga", 0.3327, 0.9996, 0.054], ["Ga", 0.1667, 0.1664, 0.0538], ["Ga", 0.331, 0.4999, 0.0556], ["Ga", 0.4996, 0.8334, 0.0549], ["Ga", 0.4972, 0.3313, 0.0557], ["Ga", 0.669, 0.6685, 0.0553], ["Ga", 0.8351, 0.0005, 0.0542], ["Ga", 0.6669, 0.1641, 0.055], ["Ga", 0.8365, 0.5036, 0.0552], ["Ga", 0.0015, 0.8357, 0.054], ["Ga", 0.0014, 0.3343, 0.0535], ["N", 0.0, 0.5, 0.0682], ["N", 0.1667, 0.8333, 0.0682], ["N", 0.0, 0.0, 0.0682], ["N", 0.1667, 0.3333, 0.0682], ["N", 0.3333, 0.6667, 0.0682], ["N", 0.3333, 0.1667, 0.0682], ["N", 0.5, 0.5, 0.0682], ["N", 0.6667, 0.8333, 0.0682], ["N", 0.5, 0.0, 0.0682], ["N", 0.6667, 0.3333, 0.0682], ["N", 0.8333, 0.6667, 0.0682], ["N", 0.8333, 0.1667, 0.0682], ["Ga", 0.0, 0.5, 0.1094], ["Ga", 0.1667, 0.8333, 0.1094], ["Ga", 0.0, 0.0, 0.1094], ["Ga", 0.1667, 0.3333, 0.1094], ["Ga", 0.3333, 0.6667, 0.1094], ["Ga", 0.3333, 0.1667, 0.1094], ["Ga", 0.5, 0.5, 0.1094], ["Ga", 0.6667, 0.8333, 0.1094], ["Ga", 0.5, 0.0, 0.1094], ["Ga", 0.6667, 0.3333, 0.1094], ["Ga", 0.8333, 0.6667, 0.1094], ["Ga", 0.8333, 0.1667, 0.1094], ["N", 0.1667, 0.6667, 0.1229], ["N", 0.3333, 1.0, 0.1229], ["N", 0.1667, 0.1667, 0.1229], ["N", 0.3333, 0.5, 0.1229], ["N", 0.5, 0.8333, 0.1229], ["N", 0.5, 0.3333, 0.1229], ["N", 0.6667, 0.6667, 0.1229], ["N", 0.8333, 1.0, 0.1229], ["N", 0.6667, 0.1667, 0.1229], ["N", 0.8333, 0.5, 0.1229], ["N", 0.0, 0.8333, 0.1229], ["N", 1.0, 0.3333, 0.1229], ["Ga", 0.1667, 0.6667, 0.1641], ["Ga", 0.3333, 1.0, 0.1641], ["Ga", 0.1667, 0.1667, 0.1641], ["Ga", 0.3333, 0.5, 0.1641], ["Ga", 0.5, 0.8333, 0.1641], ["Ga", 0.5, 0.3333, 0.1641], ["Ga", 0.6667, 0.6667, 0.1641], ["Ga", 0.8333, 1.0, 0.1641], ["Ga", 0.6667, 0.1667, 0.1641], ["Ga", 0.8333, 0.5, 0.1641], ["Ga", 0.0, 0.8333, 0.1641], ["Ga", 1.0, 0.3333, 0.1641], ["N", 0.0, 0.5, 0.1776], ["N", 0.1667, 0.8333, 0.1776], ["N", 0.0, 0.0, 0.1776], ["N", 0.1667, 0.3333, 0.1776], ["N", 0.3333, 0.6667, 0.1776], ["N", 0.3333, 0.1667, 0.1776], ["N", 0.5, 0.5, 0.1776], ["N", 0.6667, 0.8333, 0.1776], ["N", 0.5, 0.0, 0.1776], ["N", 0.6667, 0.3333, 0.1776], ["N", 0.8333, 0.6667, 0.1776], ["N", 0.8333, 0.1667, 0.1776], ["Ga", 0.0, 0.5, 0.2188], ["Ga", 0.1667, 0.8333, 0.2188], ["Ga", 0.0, 0.0, 0.2188], ["Ga", 0.1667, 0.3333, 0.2188], ["Ga", 0.3333, 0.6667, 0.2188], ["Ga", 0.3333, 0.1667, 0.2188], ["Ga", 0.5, 0.5, 0.2188], ["Ga", 0.6667, 0.8333, 0.2188], ["Ga", 0.5, 0.0, 0.2188], ["Ga", 0.6667, 0.3333, 0.2188], ["Ga", 0.8333, 0.6667, 0.2188], ["Ga", 0.8333, 0.1667, 0.2188], ["N", 0.1667, 0.6667, 0.2323], ["N", 0.3333, 1.0, 0.2323], ["N", 0.1667, 0.1667, 0.2323], ["N", 0.3333, 0.5, 0.2323], ["N", 0.5, 0.8333, 0.2323], ["N", 0.5, 0.3333, 0.2323], ["N", 0.6667, 0.6667, 0.2323], ["N", 0.8333, 1.0, 0.2323], ["N", 0.6667, 0.1667, 0.2323], ["N", 0.8333, 0.5, 0.2323], ["N", 0.0, 0.8333, 0.2323], ["N", 1.0, 0.3333, 0.2323], ["H", 0.3333, 1.0, 0.2538], ["H", 0.1667, 0.1667, 0.2538], ["H", 0.3333, 0.5, 0.2538], ["H", 0.5, 0.8333, 0.2538], ["H", 0.6667, 0.6667, 0.2538], ["H", 0.6667, 0.1667, 0.2538], ["H", 0.8333, 0.5, 0.2538], ["H", 0.0, 0.8333, 0.2538], ["H", 1.0, 0.3333, 0.2538], ["O", 0.7057, 0.1866, 0.8457], ["Sc", 0.1678, 0.0077, 0.6555], ["Sc", 0.9124, 0.8679, 0.7814], ["Sr", 0.3437, 0.3748, 0.7488], ["Sc", 0.979, 0.641, 0.6548], ["O", 0.5028, 0.0023, 0.6313], ["O", 0.4175, 0.8601, 0.7976], ["O", 0.3458, 0.8264, 0.9155], ["Sr", 0.6597, 0.9715, 0.8082], ["O", 0.9446, 0.8724, 0.7415], ["O", 0.1361, 0.3088, 0.6291], ["Sc", 0.7073, 0.3219, 0.7577], ["O", 0.6422, 0.8084, 0.9637], ["O", 0.3528, 0.1645, 0.959], ["Sr", 0.9766, 0.2973, 0.7887], ["Sc", 0.5167, 0.6702, 0.6475], ["Sc", 0.687, 0.6991, 0.9354], ["O", 0.5255, 0.8671, 0.734], ["O", 0.8925, 0.372, 0.739], ["Sr", 0.1417, 0.483, 0.9336], ["O", 0.3409, 0.9524, 0.745], ["O", 0.9672, 0.7068, 0.9065], ["O", 0.8519, 0.7036, 0.9608], ["O", 0.2579, 0.1914, 0.7996], ["O", 0.6819, 0.4975, 0.8366], ["Sc", 0.3584, 0.7966, 0.76], ["O", 0.9786, 0.8126, 0.6776], ["O", 0.3261, 0.653, 0.9633], ["O", 0.7466, 0.0659, 0.9028], ["O", 0.3395, 0.9958, 0.6826], ["O", 0.1292, 0.1278, 0.6808], ["Sr", 0.2871, 0.9749, 0.8082], ["O", 0.4918, 0.4992, 0.6304], ["Sc", 0.7165, 0.3353, 0.8191], ["O", 0.2173, 0.5441, 0.8832], ["O", 0.725, 0.2044, 0.7878], ["O", 0.9974, 0.3169, 0.6912], ["O", 0.581, 0.3481, 0.7875], ["Sr", 0.6744, 0.1996, 0.9342], ["Sr", 0.1361, 0.838, 0.7166], ["Sc", 0.8929, 0.0745, 0.9313], ["O", 0.5315, 0.8778, 0.8618], ["Sr", 0.521, 0.2261, 0.6578], ["Sc", 0.2503, 0.3895, 0.8713], ["Sc", 0.4745, 0.8041, 0.9423], ["O", 0.3117, 0.5485, 0.714], ["O", 0.3039, 0.9102, 0.8609], ["O", 0.6454, 0.693, 0.6803], ["Sc", 0.0899, 0.1261, 0.8235], ["O", 0.9263, 0.0464, 0.7973], ["O", 0.112, 0.0051, 0.8503], ["Sr", 0.1764, 0.4917, 0.66], ["Sc", 0.684, 0.872, 0.8855], ["O", 0.4299, 0.4643, 0.8516], ["O", 0.9205, 0.468, 0.8103], ["Sc", 0.3272, 0.8326, 0.6558], ["O", 0.9986, 0.9948, 0.6308], ["O", 0.1641, 0.8532, 0.9604], ["O", 0.8254, 0.4804, 0.6813], ["O", 0.0313, 0.796, 0.7996], ["Sc", 0.4928, 0.025, 0.7138], ["Sr", 0.9425, 0.7513, 0.856], ["Sc", 0.6035, 0.6256, 0.8322], ["Sc", 0.3331, 0.7568, 0.8773], ["O", 0.1659, 0.8339, 0.6315], ["O", 0.8088, 0.3894, 0.903], ["O", 0.6729, 0.8337, 0.6286], ["O", 0.7389, 0.7839, 0.8559], ["O", 0.8256, 0.1484, 0.6305], ["O", 0.5454, 0.7248, 0.9114], ["Sr", 0.5688, 0.3849, 0.8848], ["Sc", 0.8536, 0.5418, 0.9297], ["O", 0.4872, 0.8153, 0.6757], ["O", 0.9506, 0.4845, 0.9604], ["O", 0.0239, 0.0334, 0.9588], ["O", 0.3466, 0.6798, 0.6297], ["O", 0.4928, 0.9872, 0.9609], ["Sr", 0.9133, 0.2872, 0.8747], ["Sc", 0.3325, 0.9872, 0.9358], ["O", 0.4711, 0.1203, 0.9018], ["O", 0.1816, 0.0103, 0.9145], ["O", 0.8311, 0.1567, 0.9612], ["O", 0.3198, 0.1456, 0.6304], ["Sc", 0.1042, 0.4574, 0.7266], ["O", 0.0049, 0.5114, 0.6298], ["Sc", 0.4358, 0.3338, 0.8172], ["O", 0.8408, 0.6769, 0.6301], ["Sc", 0.8327, 0.8282, 0.6551], ["O", 0.4643, 0.5054, 0.7964], ["O", 0.7192, 0.7425, 0.7962], ["O", 0.4472, 0.1868, 0.8451], ["Sc", 0.0113, 0.8582, 0.9346], ["O", 0.8103, 0.5558, 0.7601], ["Sc", 0.2142, 0.2047, 0.9336], ["Sc", 0.8114, 0.3129, 0.6983], ["Sr", 0.9703, 0.0865, 0.7184], ["O", 0.6544, 0.5085, 0.9285], ["O", 0.3109, 0.2721, 0.8949], ["Sc", 0.9976, 0.161, 0.6539], ["O", 0.2204, 0.3465, 0.9615], ["O", 0.8382, 0.8746, 0.9159], ["O", 0.5999, 0.2345, 0.7241], ["O", 0.5704, 0.5878, 0.7375], ["Sc", 0.9875, 0.6144, 0.7808], ["Sc", 0.2746, 0.0779, 0.8763], ["Sc", 0.6384, 0.5645, 0.774], ["O", 0.8298, 0.9951, 0.6754], ["Sc", 0.5108, 0.7062, 0.7109], ["O", 0.1119, 0.3129, 0.7487], ["Sc", 0.6679, 0.0002, 0.6548], ["Sc", 0.5244, 0.062, 0.8656], ["O", 0.0561, 0.2356, 0.9126], ["Sr", 0.7838, 0.6369, 0.7114], ["O", 0.1572, 0.6878, 0.6793], ["O", 0.6543, 0.1287, 0.6825], ["O", 0.1453, 0.6361, 0.7551], ["O", 0.0974, 0.287, 0.8426]]}, "definitions": "The barrier for holes is the channel's valence edge less the insulator's, and that for electrons is the insulator's conduction edge less the channel's. By our own rule, the glass's valence edge passes over one filled level for every 20 anions, which in oxides usually puts it 0.2 to 0.7 eV under the highest, and with nitrogen can put it further. Its conduction edge passes over up to as many empty levels that are spread over fewer than ten atoms.", "run_times": ["r²SCAN and HSE06 on the channel's crystal (4 atoms): 11 s on 16 vCPUs (Intel Xeon).", "melt, quench and vibrations of the glass with PET-MAD, 6 runs (101 atoms): 1,914 to 1,982 s each on 4 vCPUs (AMD EPYC).", "r²SCAN relaxation of the glass in the DFT code, 6 runs (101 atoms): 205 to 1,225 s each on 16 vCPUs (Intel Xeon).", "levels of the glass in the DFT code, once with HSE06 and twice with dielectric-dependent PBE0, 6 runs (101 atoms): 352 to 1,289 s each on 16 vCPUs (Intel Xeon).", "melt and quench of the insulator on the channel with PET-MAD, 10 runs (285 atoms): 1,134 to 2,320 s each on 16 vCPUs (AMD EPYC).", "r²SCAN relaxation of the stack in the DFT code, 10 runs (375 atoms): 450 to 1,058 s each on 16 vCPUs (Intel Xeon)."]}